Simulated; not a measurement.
{"material": "amorphous Hf₇₀Ba₁₈Ti₁₂ oxide", "nominal_atomic_percent": {"Ba": 6.38, "Hf": 24.82, "O": 64.54, "Ti": 4.26}, "how_its_cells_were_made": "The learned potential PET-MAD-S 1.6 cooled 6 melts of about 100 atoms (starting temperature 4300 to 4500 K) at 95 to 99 K/ps, with its pressure corrected to DFT's, to 45% of their starting temperature, and then to 300 K in a few ps. VASP, in r²SCAN+rVV10 without spin, then relaxed each glass's atoms and volume at 0 K. Springs kept the hot anions from pairing. So fast a quench leaves more disorder than a real glass has, and the composition may really crystallise or unmix.", "cells": 6, "density": {"method": "The volume that VASP's r²SCAN+rVV10 gave after the learned potential's quench.", "known_error": "It was 4% from the measured density (root mean square) in 45 oxide glasses and dense films.", "g_per_cm3": 7.84}, "thermal_conductivity": {"method": "Calculated by the harmonic theory of Allen and Feldman, in r²SCAN+rVV10 without spin, by our plane-wave PAW DFT code. That relaxed each cell's atoms again at its volume, to 0.003 eV/Å, and found its force constants by perturbation theory, at 500 eV and Γ. They were interpolated to 4×4×4 wavevectors, with the long-ranged forces of the Born charges. A mode's diffusivity sums its couplings to the others by the heat flux, and we gave that sum's delta function a Gaussian's standard deviation of 1 to 1.1 meV, which is four spacings of the lower half of the modes. The modes have Bose–Einstein statistics, and the structure is frozen at every temperature. Anharmonicity, the long free paths of sound waves, any electrons' heat and a film's interfaces are left out.", "known_error": "It usually reads low, and it failed its check on films. For about 55 bulk oxide glasses at room temperature, it gave a median 0.8 of the measured value, and 0.65 to 1.1 for eight in ten. About a quarter of those were measured as diffusivities, which we multiplied by our own heat capacities. For 19 oxide and nitride films the median was 0.8 too, but that range was 0.5 to 1.6, and it predicted the changes between one laboratory's films no better than assuming none. In–Zn and In–Ga–Zn oxides read 0.45 to 0.75, and no oxide of Hf or Zr could be checked. Other temperatures are nearly unchecked, and the cold values can be much lower still, as Si₃N₄'s was at 100 K.", "numerical_tests": "In tests on three to fourteen oxide cells each, other k-points, a higher cutoff or HSE06 moved the value at 300 K by under 2%. Twice the atoms moved Al₂O₃'s by 2%, and SiO₂'s by −1 ± 8%. VASP's force constants, with our own sum, agreed within 3% in two cells.", "cautions": ["Some of these results are doubtful; see the notes after them."], "at_300_k_w_per_m_k": 0.682, "its_standard_error_over_the_cells": 0.01, "by_cell_at_300_k_w_per_m_k": {"1": 0.663, "2": 0.651, "3": 0.707, "4": 0.715, "5": 0.654, "6": 0.7}, "thermal_diffusivity_at_300_k_mm2_per_s": 0.296, "by_temperature_w_per_m_k": {"100 K": 0.353, "150 K": 0.473, "200 K": 0.566, "250 K": 0.633, "300 K": 0.682, "400 K": 0.743, "500 K": 0.777, "600 K": 0.797}, "notes_on_the_results": {"cautions": ["In cell 2, some interpolated modes away from Γ are imaginary, and are left out."]}}, "minimum_thermal_conductivity": {"method": "Cahill and Pohl's formula, for comparison, with the speeds of sound from Voigt's averages of VASP's r²SCAN+rVV10 elastic constants. For those a learned potential proposed how the ions follow a strain.", "known_error": "For about 75 oxides and nitrides, the value at 300 K was a median 1.0 times the measured one, and 0.7 to 1.6 for eight in ten. Such cells' Young's moduli average about a fifth under the measured ones, so the speeds are probably a tenth low.", "longitudinal_and_transverse_speeds_km_per_s": [4.39, 2.22], "at_300_k_w_per_m_k": 0.78, "at_high_temperature_w_per_m_k": 0.85}, "thermodynamics": {"method": "Our harmonic sums over the same r²SCAN+rVV10 modes of our DFT code, at constant volume.", "known_error": "They weren't checked against measurements. They leave out anharmonicity, expansion, the glass transition and the configurational entropy.", "heat_capacity_j_per_g_k": {"100 K": 0.132, "150 K": 0.19, "200 K": 0.235, "250 K": 0.269, "300 K": 0.293, "400 K": 0.325, "500 K": 0.342, "600 K": 0.353}, "vibrational_entropy_at_300_k_j_per_k_and_mole_of_atoms": 21.9, "zero_point_energy_mev_per_atom": 64.6}, "vibrations": {"method": "Our sums over the same harmonic r²SCAN+rVV10 modes and Allen–Feldman diffusivities of our DFT code, with the cells pooled. A participation ratio is 1 where all atoms share a mode's energy equally.", "known_error": "They weren't checked against measurements. In four cells of various glasses, VASP's wavenumbers agreed within about 5 cm⁻¹ (root mean square). So small a cell describes the lowest band poorly, and overstates a localised mode's participation ratio.", "columns": ["per cent of the modes", "their mean diffusivity in mm²/s", "per cent of the conductivity at 300 K", "their mean participation ratio at Γ", "per cent of the infrared intensity at Γ, by the Born charges of every cell"], "by_wavenumber_per_cm": {"0 to 50": [2.9, 0.618, 7.8, 0.13, 0.3], "50 to 100": [10.5, 0.397, 18.0, 0.22, 1.0], "100 to 150": [10.4, 0.332, 14.6, 0.26, 2.1], "150 to 200": [8.7, 0.268, 9.6, 0.32, 3.4], "200 to 250": [7.8, 0.226, 7.0, 0.34, 4.9], "250 to 300": [6.8, 0.236, 6.1, 0.32, 9.3], "300 to 350": [6.6, 0.259, 6.1, 0.32, 12.5], "350 to 400": [6.6, 0.267, 5.9, 0.31, 13.4], "400 to 450": [6.5, 0.271, 5.5, 0.3, 11.6], "450 to 500": [6.8, 0.273, 5.3, 0.28, 11.3], "500 to 550": [6.5, 0.264, 4.5, 0.27, 9.7], "550 to 600": [5.8, 0.252, 3.5, 0.25, 7.7], "600 to 650": [3.8, 0.243, 2.0, 0.24, 5.4], "650 to 700": [2.9, 0.28, 1.6, 0.27, 1.9], "700 to 750": [3.3, 0.248, 1.4, 0.24, 2.1], "750 to 800": [2.7, 0.163, 0.7, 0.15, 2.0], "800 to 850": [1.1, 0.107, 0.2, 0.06, 0.9], "850 to 900": [0.4, 0.062, 0.0, 0.03, 0.6]}}, "dielectric_response": {"method": "Perturbation theory in r²SCAN+rVV10 by our DFT code, on a shifted 2×2×2 mesh, with the ions' part from the harmonic modes at Γ. One soft mode can dominate that part in a cell, so these are medians over every cell.", "known_error": "These weren't themselves checked against measurements. In 356 oxide cells both constants were a median 2% above those of a method in VASP, whose static constant erred by about 25% against measured oxides. That one was 1.6 to 1.8 times too high for five of nine films with much La or Zr, and only 0.4 to 0.6 of the four highest measured constants, those of Nb₂O₅, SrTa₂O₆, LaLuO₃ and a bismuth borate.", "electronic_dielectric_constant": 4.11, "static_dielectric_constant": 18.7, "mean_born_charges_e": {"Ba": 2.84, "Hf": 4.84, "O": -2.43, "Ti": 4.35}}, "run_times": ["r²SCAN+rVV10 relaxation, perturbation theory with a field and Allen–Feldman sums in our DFT code, 6 runs (99 to 101 atoms): 791 to 1,601 s each on 16 vCPUs (AMD EPYC, Intel Xeon)."]}